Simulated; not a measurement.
{"formula": "Sc12CuIn3", "space_group": "P4/mmm", "property": "Bader charges", "method": {"name": "r²SCAN, with Bader's analysis of the density", "program": "our DFT code", "known_error": "In our tests on over 100 crystals, our DFT code's and VASP's mean charges of an element differed by 0.01 e in the median, and by about 0.3 e at most, in perchlorates, where our DFT code's match a calculation with all the electrons."}, "notes": ["Sites are numbered by element in the order of the structure's list, and are given only where an element's atoms differ by 0.05 e or more.", "A Bader charge is not an oxidation state: in a salt it's usually smaller, and in an alloy it also counts how the atoms share the space.", "Our own script averages the atoms' charges, and gives any maximum of the density on a bond between two like atoms of a non-metal or metalloid to those atoms.", "Electrons between the atoms, as in an electride, count as an atom's unless the density has a maximum there.", "The remaining notes are on the crystal's structure and ground state.", "r²SCAN can give a metal moments that are too large, or that the real one lacks, and can choose the wrong order."], "caution": "The crystal's structure or ground state is in some doubt; see the notes after the results.", "structure": {"cell": {"a": 4.506, "c": 17.692}, "sites": [["Sc", "1a", 0, 0, 0], ["Sc", "1b", 0, 0, 0.5], ["Sc", "2g", 0, 0, 0.2427], ["Sc", "4i", 0, 0.5, 0.1143], ["Sc", "4i", 0, 0.5, 0.3718], ["Cu", "1c", 0.5, 0.5, 0], ["In", "1d", 0.5, 0.5, 0.5], ["In", "2h", 0.5, 0.5, 0.2431]], "relaxed_in": "r²SCAN", "starting_structure": "a calculated one from the Alexandria database"}, "values": {"mean_charges_e": {"Sc": 0.87, "Cu": -2.5, "In": -2.43}, "charges_of_unlike_sites_e": {"Sc1": -0.08, "Sc2": 0.92, "Sc3": 1.0, "Sc4": 0.98, "Sc5": 0.92}, "mean_basin_volumes_Å3": {"Sc": 16.7, "Cu": 33.0, "In": 40.2}, "electrons_outside_the_atoms_per_formula_unit": 0.65}, "ground_state": {"method": "r²SCAN", "program": "our DFT code", "energy_above_hull_meV_per_atom": 71, "magnetic_order": "ferromagnetic", "kind_of_order_is_decided_in_this_method": false}, "notes_on_the_results": {"notes": ["The density has maxima away from the nuclei, whose 0.65 electrons per formula unit belong to no atom.", "The remaining notes are on the crystal's structure and ground state.", "The magnetic order is undecided, since the lowest states are too close to rank with confidence."]}, "run_times": {"this_property": ["Our DFT code, r²SCAN single point with Bader charges (16 atoms, 784 k-points, spin-polarised): 3.0 min on 16 vCPUs (AMD EPYC)."]}}